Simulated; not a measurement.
{"title": "Ligand's substitution by a radical, on α-cristobalite SiO₂(101) with 4.9 single silanols per nm²: first SiH₂(NHtBu)₂ binds at O–H and loses NHtBu as tBuNH₂; and in this step the radical OH replaces the grafted group's NHtBu, which leaves as a radical", "sort": "ligand's substitution by a radical", "process": "Steps of this sort occur in a plasma's half-cycle of atomic layer deposition. These molecules and this surface are one of many combinations that were calculated for comparison, and need not be a working process.", "equation": "O–SiH₂(NHtBu)* + OH → O–SiH₂(OH)* + NHtBu", "notation": "A star marks what is bound to the surface. The atoms before a grafted atom count the surface's hydrogens that its ligands have taken, and it may be bonded to more. NHtBu is tert-butylamido.", "surface": "α-cristobalite SiO₂(101) with 4.9 single silanols per nm², carrying the product of O–H* + SiH₂(NHtBu)₂ → O–SiH₂(NHtBu)* + tBuNH₂. Its Si atom is bonded to one O of the face's own", "molecules": ["SiH₂(NHtBu)₂, bis(tert-butylamino)silane (BTBAS)", "OH, hydroxyl radical"], "series": [{"series": "on α-cristobalite SiO₂(101) with 4.9 single silanols per nm²: first SiH₂L₂ binds at O–H and loses L as HL; and in this step the radical OH replaces the grafted group's L, which leaves as a radical", "what_changes": "the ligand L", "here": "NHtBu"}, {"series": "on α-cristobalite SiO₂(101) with 4.9 single silanols per nm²: first SiH₂(NHtBu)₂ binds at O–H and loses NHtBu as tBuNH₂; and in this step the radical OH replaces the grafted group's L, which leaves as a radical", "what_changes": "which ligand L reacts", "here": "NHtBu"}, {"series": "on α-cristobalite SiO₂(101) with 4.9 single silanols per nm²: first SiH₂(NHtBu)₂ binds at O–H and loses NHtBu as tBuNH₂; and in this step the radical R replaces the grafted group's NHtBu, which leaves as a radical", "what_changes": "the radical R", "here": "OH"}], "method": {"slab": "The slab was cut from the bulk crystal, with two sheets of tetrahedra. Its lowest layers are held at the bulk's places, and their cut bonds are capped with H. Its top was annealed with the learned potential PET-MAD-S 1.6, and r²SCAN+rVV10 then chose among several forms. The cell has r²SCAN+rVV10's own lattice constants. For this record DFT relaxed all but the 40 held atoms of the slab's 129 (Si₃₃C₄H₂₇NO₆₄), in a periodic cell of 12.86 by 12.86 Å at 99° (1.63 nm²) that is 25 Å high.", "dft": "Plane-wave PAW DFT in our DFT code, with a cutoff of 540 eV (around which the plane waves fade out), the Γ point alone, Gaussian smearing of 0.01 eV and a dipole correction. Each gas is one molecule in a box, at the same cutoff. Structures were converged on r²SCAN+rVV10's own forces, to 0.03 eV/Å unless a doubt says otherwise, by our optimiser, in which a learned potential only chooses the next point. Each energy is then a single point with a search for lower electronic states, magnetic ones included. The values in HSE06-D3(BJ), rev-vdW-DF2, RPBE and ωB97M-V are such single points on r²SCAN+rVV10's structures, and not those methods' own minima or saddles. RPBE has no dispersion term, so can put a state that dispersion binds, as it does a large adsorbed molecule, far too high.", "search": "The radical was set down by rule at the most open site, and the path was sought in DFT from there. A wider search, with a learned potential, gave no path that DFT followed without other bonds changing. Another path, or another reaction altogether, may exist.", "clusters": "A value “on a cluster” is the slab's in ωB97M-V, plus the named method's less ωB97M-V's on C4H14NO2Si, which is cut from each structure around the reacting atoms, with H on its 1 cut bonds. A gas is its own cluster. Those runs are our DFT code's, all-electron and scalar-relativistic, with the functionals in x2c-TZVPPall with added diffuse functions, and with no counterpoise correction. CCSD(T) is on restricted Hartree–Fock orbitals, with a frozen core and frozen natural orbitals, in x2c-TZVPPall, and MP2 adds the step to x2c-QZVPPall with diffuse functions, without extrapolating. Whatever the cluster leaves out, such as most of a molecule's binding by dispersion, stays the hybrid's. As a test of the cut, the change from r²SCAN+rVV10 to ωB97M-V in the reaction energy differs by 0.04 eV between cluster and slab, or 5% of that value.", "zero_point_terms": "They are harmonic, from the vibrations of 9 atoms at and around the reacting bonds, with all the others held. Each is for r²SCAN+rVV10's own states, and needn't suit a method whose value is between others. None is given for a value whose free molecule isn't wholly among those atoms."}, "known_errors": ["This sort of step hasn't been checked against measurements. Where 17 of our saddles' energies from the gas were set against experiments, mostly for small molecules on silicon and metals, r²SCAN+rVV10 was off by 0.38 eV on average (70% of their mean size), and too low in 16. On the same structures the error was 0.30 eV (55%) in rev-vdW-DF2, 0.28 eV (51%) in RPBE.", "On our structures, mostly of non-metals, VASP's single points repeated 133 of r²SCAN+rVV10's barriers to 0.008 eV on average (1% of their mean size), and 159 reaction energies to 0.012 eV (1%). A finer k-mesh moved such values by under 0.01 eV on average (under 1%), and by 0.17 eV at most.", "Energies are electronic ones, extrapolated to no smearing, with no zero-point, thermal or entropy terms and no spin–orbit coupling. They hold for this slab and coverage, and the slab's size wasn't varied for this case."], "reacting_bonds": {"site_and_mechanism": "at the grafted Si", "bonds_to_form": ["Si112–O130"], "bonds_to_break": ["Si112–N119"]}, "outcome": "No barrier was found along this path. DFT followed it downhill to the reacted state. It starts 0.15 eV below the reactants apart, with the gas's nearest atom 2.3 Å from one of the surface's. The path's largest rise is from the path's end to the products apart.", "values": [{"quantity": "barrier from the path's start to its end", "definition": "No saddle was found, in r²SCAN+rVV10. The other methods didn't test that.", "eV": {"r²SCAN+rVV10": 0.0}}, {"quantity": "largest rise", "definition": "Each method's own largest rise from one state to a later one, between the reactants and the products, among the states that it calculated. In r²SCAN+rVV10 it's from the path's end to the products apart.", "eV": {"r²SCAN+rVV10": 0.91, "CCSD(T) on a cluster": 0.85, "HSE06-D3(BJ)": 0.91, "rev-vdW-DF2": 0.89, "RPBE": 0.21, "ωB97M-V": 0.87}, "agreement": "The slab's 4 methods with dispersion span 0.04 eV, or 4% of r²SCAN+rVV10's value."}, {"quantity": "reaction energy", "definition": "The energy of the products apart less that of the reactants apart. It's negative where the step releases energy. The surface after was relaxed from this path's end, and may not be in its lowest form.", "eV": {"r²SCAN+rVV10": -0.73, "CCSD(T) on a cluster": -0.68, "HSE06-D3(BJ)": -0.61, "rev-vdW-DF2": -0.77, "RPBE": -1.32, "ωB97M-V": -0.65}, "agreement": "The slab's 4 methods with dispersion agree on the sign, and span 0.16 eV, or 22% of r²SCAN+rVV10's value. RPBE, without dispersion, has the same sign as r²SCAN+rVV10."}, {"quantity": "reaction energy to the lowest product found", "definition": "The same equation's energy, to the lowest product of a separate search over sites and conformers, which a learned potential proposed and DFT relaxed. No path to that product was calculated. This case's series take this value. Its route or site, before it relaxed: at the grafted Si. In it Si112 is bonded to H114, H113, O104 and O130; O130 is bonded to H131 and Si112.", "eV": {"r²SCAN+rVV10": -1.15, "HSE06-D3(BJ)": -1.02, "rev-vdW-DF2": -1.17, "RPBE": -1.54, "ωB97M-V": -1.04}, "agreement": "The slab's 4 methods with dispersion agree on the sign, and span 0.15 eV, or 13% of r²SCAN+rVV10's value. RPBE, without dispersion, has the same sign as r²SCAN+rVV10."}, {"quantity": "reaction energy before anything leaves", "definition": "The energy of the path's end less that of the reactants apart.", "eV": {"r²SCAN+rVV10": -1.63, "CCSD(T) on a cluster": -1.53, "HSE06-D3(BJ)": -1.52, "rev-vdW-DF2": -1.66, "RPBE": -1.53, "ωB97M-V": -1.51}, "agreement": "The slab's 4 methods with dispersion agree on the sign, and span 0.15 eV, or 9% of r²SCAN+rVV10's value. RPBE, without dispersion, has the same sign as r²SCAN+rVV10.", "zero_point_term_to_add_eV": {"r²SCAN+rVV10": 0.08}}, {"quantity": "desorption energy of what leaves", "definition": "The energy of the products apart less that of the path's end. It includes the surface's relaxation afterwards, and no barrier to it was searched for.", "eV": {"r²SCAN+rVV10": 0.91, "CCSD(T) on a cluster": 0.85, "HSE06-D3(BJ)": 0.91, "rev-vdW-DF2": 0.89, "RPBE": 0.21, "ωB97M-V": 0.87}, "agreement": "The slab's 4 methods with dispersion agree on the sign, and span 0.04 eV, or 4% of r²SCAN+rVV10's value. RPBE, without dispersion, has the same sign as r²SCAN+rVV10."}], "states": {"about": "All of these are r²SCAN+rVV10's, unless a key names another method. An atom's number is its place in the cell, and a bonded neighbour is any atom within about 1.3 times the sum of the covalent radii, which at a saddle can be a mere contact. Energies count from the surface before the step, with any arriving gas far away. Stiff vibrations are the harmonic ones above 1300 cm⁻¹, of the atoms around the reacting bonds alone. Atoms' moments are Hirshfeld's. A slab's gap and edges are those of the whole thin slab at its k-points, surface states and underside included, so they aren't the material's own. Where a molecule has no bound empty level, its LUMO is a state of its box. The dipole is the whole cell's, and is positive where its positive end is on top.", "in_order": [{"state": "the surface before the step", "is": "a minimum", "lengths_Å": {"Si112–N119": 1.74}, "stiff_vibrations_per_cm": [1398, 2215, 2223, 3416], "bonded_neighbours_Å": {"Si112": "H114 1.48, H113 1.48, O104 1.63, N119 1.74", "N119": "H129 1.02, C116 1.49, Si112 1.74"}, "bader_charges_e": {"Si112": 3.06, "N119": -1.55}, "gap_eV": {"r²SCAN+rVV10": 5.26, "HSE06-D3(BJ)": 6.12}, "band_edges_from_the_vacuum_eV": {"r²SCAN+rVV10": {"highest_filled": -6.43, "lowest_empty": -1.17}, "HSE06-D3(BJ)": {"highest_filled": -7.11, "lowest_empty": -0.99}}, "dipole_e_Å": 0.28}, {"state": "the arriving gas", "is": "a molecule of HO", "stiff_vibrations_per_cm": [3717], "bonded_neighbours_Å": {"O130": "H131 0.97"}, "bader_charges_e": {"O130": -0.56}, "moments_muB": {"molecule": 1.0, "O130": 0.96}, "homo_lumo_gap_eV": {"r²SCAN+rVV10": 2.34, "HSE06-D3(BJ)": 4.1}}, {"state": "the path's start", "is": "no minimum, but the point from which DFT's free relaxation began, as a rule placed it", "energy_eV": -0.15, "lengths_Å": {"Si112–O130": 2.86, "Si112–N119": 1.74}}, {"state": "the path's end", "is": "a minimum", "energy_eV": -1.63, "lengths_Å": {"Si112–O130": 1.63, "Si112–N119": 3.11}, "stiff_vibrations_per_cm": [1324, 2216, 2279, 3367, 3869], "bonded_neighbours_Å": {"Si112": "H114 1.47, H113 1.48, O130 1.63, O104 1.64", "N119": "H129 1.03, C116 1.44", "O130": "H131 0.96, Si112 1.63"}, "bader_charges_e": {"Si112": 3.1, "N119": -0.84, "O130": -1.43}, "moments_muB": {"cell": 1.0, "N119": 0.75}, "gap_eV": {"r²SCAN+rVV10": 3.16, "HSE06-D3(BJ)": 4.31}, "dipole_e_Å": 0.17}, {"state": "the surface after the step", "is": "a minimum", "lengths_Å": {"Si112–O130": 1.63}, "stiff_vibrations_per_cm": [2178, 2271, 3879], "bonded_neighbours_Å": {"Si112": "H114 1.47, H113 1.49, O130 1.63, O104 1.63", "O130": "H131 0.96, Si112 1.63"}, "bader_charges_e": {"Si112": 3.11, "O130": -1.43}, "gap_eV": {"r²SCAN+rVV10": 6.53, "HSE06-D3(BJ)": 7.44}, "band_edges_from_the_vacuum_eV": {"r²SCAN+rVV10": {"highest_filled": -7.95, "lowest_empty": -1.42}, "HSE06-D3(BJ)": {"highest_filled": -8.7, "lowest_empty": -1.26}}, "dipole_e_Å": 0.04}, {"state": "the leaving gas", "is": "a molecule of C₄H₁₀N", "stiff_vibrations_per_cm": [1304, 3356], "bonded_neighbours_Å": {"N119": "H129 1.03, C116 1.45"}, "bader_charges_e": {"N119": -0.73}, "moments_muB": {"molecule": 1.0, "N119": 0.8}, "homo_lumo_gap_eV": {"r²SCAN+rVV10": 3.39, "HSE06-D3(BJ)": 4.59}}]}, "structures": {"about": "Positions in Å of the reacting groups and the atoms that hold them, with the vacuum along +z. The slab is periodic in its plane, so two bonded atoms may be printed a cell apart. The minima and saddles are r²SCAN+rVV10's.", "the path's start": "O104 4.97 11.74 14.26; Si112 4.10 11.82 15.63; H113 3.13 12.94 15.64; H114 5.02 11.97 16.80; C115 3.56 8.99 17.63; C116 2.54 9.66 16.71; C117 1.74 10.72 17.47; C118 1.59 8.60 16.13; N119 3.23 10.32 15.58; H120 3.06 8.49 18.46; H121 4.13 8.24 17.08; H122 4.25 9.73 18.04; H123 1.03 11.22 16.81; H124 1.20 10.26 18.29; H125 2.41 11.48 17.90; H126 1.09 8.06 16.93; H127 2.15 7.88 15.53; H128 0.83 9.07 15.50; H129 3.73 9.62 15.03; O130 5.82 14.05 16.16; H131 5.77 14.51 17.01", "the path's end": "O104 4.90 11.69 14.26; Si112 4.58 12.28 15.75; H113 3.21 12.84 15.76; H114 4.76 11.18 16.72; C115 3.42 8.36 17.32; C116 2.28 9.01 16.53; C117 1.46 9.95 17.42; C118 1.38 7.91 15.93; N119 2.79 9.76 15.41; H120 3.02 7.76 18.14; H121 4.00 7.69 16.67; H122 4.09 9.11 17.73; H123 0.66 10.41 16.84; H124 1.02 9.40 18.25; H125 2.10 10.74 17.83; H126 0.93 7.34 16.75; H127 1.95 7.24 15.30; H128 0.58 8.35 15.34; H129 3.54 9.23 14.95; O130 5.67 13.41 16.20; H131 5.71 14.24 15.72"}, "run_times": ["search for the lowest product with the learned potential PET-MAD and D3(BJ), 2 runs (131 to 145 atoms): 534 to 990 s each on 16 vCPUs (AMD EPYC, Intel Xeon).", "first guesses at the step's saddles with the learned potential PET-MAD and D3(BJ) (145 atoms): 511 s on 16 vCPUs (AMD EPYC).", "relaxations with a learned potential, and not DFT (129 atoms): 70 s on one shared H100.", "checks of the proposed structures with the learned potential PET-MAD and D3(BJ) (145 atoms): 131 s on 8 vCPUs (AMD EPYC).", "r²SCAN+rVV10 relaxation in our DFT code, with the learned potential PET-MAD choosing the steps, 10 runs (112 to 129 atoms): 32 to 201 s each on 16 vCPUs (AMD EPYC, Intel Xeon).", "r²SCAN+rVV10 single point in our DFT code, with a search for lower electronic states, 12 runs (112 to 131 atoms): 43 to 273 s each on 16 vCPUs (AMD EPYC, Intel Xeon, Intel Xeon 6975P-C, Intel Xeon Platinum 8488C).", "r²SCAN+rVV10 relaxation of a molecule in our DFT code, with the learned potential PET-MAD choosing the steps (33 atoms): 33 s on 16 vCPUs (AMD EPYC).", "r²SCAN+rVV10 single point of a molecule in our DFT code, with a search for lower electronic states (33 atoms): 30 s on 16 vCPUs (AMD EPYC).", "search for the step's paths with the learned potential PET-MAD and D3(BJ) (131 atoms): 9,182 s on 16 vCPUs (AMD EPYC).", "r²SCAN+rVV10 relaxation of a molecule in our DFT code, with the learned potential PET-MAD choosing the steps, 2 runs (2 to 15 atoms): 30 to 82 s each on 8 vCPUs (AMD EPYC).", "r²SCAN+rVV10 single point of a molecule in our DFT code, with a search for lower electronic states, 2 runs (2 to 15 atoms): 20 to 39 s each on 8 vCPUs (AMD EPYC).", "rev-vdW-DF2 single point of a molecule in our DFT code, with a search for lower electronic states, 2 runs (2 to 15 atoms): 19 to 20 s each on 8 vCPUs (AMD EPYC).", "RPBE single point of a molecule in our DFT code, with a search for lower electronic states, 2 runs (2 to 15 atoms): 9 to 19 s each on 8 vCPUs (AMD EPYC, AMD EPYC 9755).", "HSE06-D3(BJ) single point of a molecule in our DFT code, with a search for lower electronic states (2 atoms): 11 s on 8 vCPUs (AMD EPYC).", "ωB97M-V single point of a molecule in our DFT code, with a search for lower electronic states (2 atoms): 33 s on 8 vCPUs (AMD EPYC).", "HSE06-D3(BJ) single point of a molecule in our DFT code, with a search for lower electronic states (15 atoms): 10 s on one H100.", "ωB97M-V single point of a molecule in our DFT code, with a search for lower electronic states (15 atoms): 112 s on 16 vCPUs (AMD EPYC 9755).", "rev-vdW-DF2 single point in our DFT code, with a search for lower electronic states, 2 runs (116 to 129 atoms): 53 to 105 s each on 16 vCPUs (AMD EPYC, Intel Xeon).", "RPBE single point in our DFT code, with a search for lower electronic states, 2 runs (116 to 129 atoms): 30 to 42 s each on 16 vCPUs (AMD EPYC).", "HSE06-D3(BJ) single point in our DFT code, with a search for lower electronic states (129 atoms): 13 s on one H200.", "ωB97M-V single point in our DFT code, with a search for lower electronic states (129 atoms): 36 s on one H200.", "HSE06-D3(BJ) single point in our DFT code, with a search for lower electronic states (116 atoms): 422 s on 16 vCPUs (Intel Xeon Platinum 8488C).", "ωB97M-V single point in our DFT code, with a search for lower electronic states (116 atoms): 846 s on 16 vCPUs (AMD EPYC 9755).", "r²SCAN+rVV10 force constants by finite differences in our DFT code, 4 runs (116 to 131 atoms): 263 to 1,495 s each on 16 vCPUs (AMD EPYC, Intel Xeon).", "r²SCAN+rVV10 force constants by finite differences in our DFT code, 2 runs (2 to 15 atoms): 64 to 105 s each on 8 vCPUs (AMD EPYC).", "r²SCAN+rVV10 search for saddles and their ends in our DFT code, with the learned potential PET-MAD choosing the steps (131 atoms): 824 s on 16 vCPUs (AMD EPYC).", "rev-vdW-DF2 single points on 2 structures in our DFT code, with a search for lower electronic states (131 atoms): 91 s on 16 vCPUs (AMD EPYC).", "RPBE single points on 2 structures in our DFT code, with a search for lower electronic states (131 atoms): 47 s on 16 vCPUs (AMD EPYC).", "HSE06-D3(BJ) single points on 2 structures in our DFT code, with a search for lower electronic states (131 atoms): 25 s on one H100.", "ωB97M-V single points on 2 structures in our DFT code, with a search for lower electronic states (131 atoms): 48 s on one H100.", "single points of a molecule or a capped cluster in HSE06-D3(BJ), ωB97M-V, r²SCAN+rVV10, in a triple-zeta basis, in our DFT code, 5 runs (2 to 22 atoms): 5 to 165 s each on 8 vCPUs (AMD EPYC, Intel Xeon).", "CCSD(T) of a molecule or a capped cluster in a triple-zeta basis, with MP2 in a quadruple-zeta one, in our DFT code, 2 runs (20 to 22 atoms): 52 to 298 s each on 16 vCPUs (AMD EPYC).", "CCSD(T) of a molecule or a capped cluster in a triple-zeta basis, with MP2 in a quadruple-zeta one, in our DFT code, 3 runs (2 to 15 atoms): 6 to 530 s each on 8 vCPUs (AMD EPYC, Intel Xeon)."]}